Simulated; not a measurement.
{"material": "amorphous Zr₆₆Hf₁₈Mg₁₆ oxide", "family": "amorphous high-κ oxides", "design": {"base": "Zr", "second": "Mg", "second_percent": 16, "third": "Hf", "third_percent": 18, "fourth": null, "fourth_percent": 0, "nitrogen": 0}, "nominal_atomic_percent": {"Hf": 6.34, "Mg": 5.63, "O": 64.79, "Zr": 23.24}, "method": "One cell of this glass, which learned potentials quenched from the melt and DFT then relaxed. One cell's values scatter about the glass's. Springs kept the hot anions from pairing. So fast a quench leaves more disorder than a real glass has, and the composition may really crystallise or unmix. VASP then calculated the cells in r²SCAN+rVV10 at one k-point, without spin. A cell counts as relaxed if no force is over 0.15 eV/Å. A learned potential proposes how the ions follow a strain or a field, and directions in which it slides are pinned. That can leave one cell's modulus a fifth too high. The moduli are Voigt's averages, an upper bound. Neighbours are counted within 1.32 times the cation's usual distance to its three nearest anions, and their means are over the cations. The mean bond length averages each kind of bond's median. The formation energy is from the elements' crystals and molecules, whose runs had their own cutoff and k-meshes, with no correction. The electrons' responses are plain r²SCAN's. The spectrum is of independent electrons on a finer mesh, with the empty bands raised by HSE06's shift. Tauc's line is fitted where α is 30,000 to 200,000 per cm, and no gap is given where it ends well below the cells' lowest transitions. The index is at 633 nm, from ε∞ in a finite field, with that spectrum's dispersion.", "check_against_measurements": {"summary": "Against measurements on dense films and bulk glasses of oxides and oxynitrides, this method's mean error, and its root-mean-square error in a change, were: density 1% low and 5% (45 cases); Young's modulus 18% low and 21% (29 cases); index 1% high and 3% (34 cases); dielectric constant κ 3% low and 37% (76 cases); Tauc gap 13% low and 23% (31 cases, and 1 with no value). Over amorphous materials of all sorts, they were 1% high and 2% for 50 bond lengths, and 1% high and 13% for 53 coordination numbers. No formation energy or thermal conductivity was compared.", "properties": {"density": {"bar": "met", "least_change_taken_as_resolved": "12%"}, "Young's modulus": {"bar": "missed, with an error in a change of 21% (23% among films), against a bar of 11% and 64% for predicting no change", "least_change_taken_as_resolved": "26%"}, "refractive index": {"bar": "missed, with an error in a change of 4.1% among films, against a bar of 3.5% and 19% for predicting no change", "least_change_taken_as_resolved": "7%"}, "dielectric constant κ": {"bar": "missed, with an error in a change of 37% (45% among films), against a bar of 15% and 90% for predicting no change", "least_change_taken_as_resolved": "57%"}, "Tauc gap": {"bar": "missed, with an error in a change of 23%, against a bar of 9% and 39% for predicting no change", "least_change_taken_as_resolved": "26%"}, "mean bond length": {"bar": "missed, with an error in a change of 2.7% among films, against a bar of 2% and 22% for predicting no change", "least_change_taken_as_resolved": "4%"}, "mean coordination number": {"bar": "missed, with an error in a change of 13% (15% among films), against a bar of 10% and 69% for predicting no change", "least_change_taken_as_resolved": "17%"}}}, "known_limit": "In the comparison with measurements, five of nine films with much La or Zr had a calculated κ of 1.6 to 1.8 times the measured one, though two of LaLuO₃ had a third too little. So a rise in κ that comes from adding either may not be real.", "atoms_in_the_cell": {"Hf": 7, "Mg": 5, "O": 65, "Zr": 23}, "density_g_per_cm3": 6.046, "youngs_modulus_gpa": 133.595, "mean_coordination": 6.257, "mean_bond_length_angstrom": 2.111, "formation_energy_ev_per_atom": -3.585, "static_dielectric_constant": 21.249, "refractive_index": 2.117, "tauc_gap_ev": 5.205, "bulk_modulus_gpa": 126.303, "shear_modulus_gpa": 50.462, "electronic_dielectric_constant": 4.336, "hse06_gap_between_levels_at_gamma_ev": 5.125, "failures": [], "structure_from_the_learned_potential": {"cubic_cell_side_angstrom": 10.756, "positions_angstrom": {"Hf": [[4.051, 6.932, 3.626], [8.321, 8.827, 7.662], [1.196, 1.93, 2.584], [3.991, 0.13, 1.1], [3.558, 0.609, 8.097], [0.952, 9.841, 5.851], [1.516, 2.106, 10.045]], "Mg": [[9.215, 8.599, 4.516], [0.094, 10.528, 8.774], [0.39, 7.589, 7.939], [3.54, 4.338, 5.662], [8.948, 3.061, 4.19]], "O": [[4.335, 7.647, 9.696], [2.779, 0.155, 6.196], [9.129, 4.682, 8.437], [3.82, 6.128, 1.572], [6.353, 5.346, 8.268], [9.742, 6.344, 10.371], [5.403, 0.096, 5.457], [5.734, 9.601, 0.787], [0.578, 0.398, 1.311], [0.604, 5.779, 7.191], [7.606, 9.69, 3.739], [8.638, 3.241, 10.667], [5.132, 3.541, 2.244], [2.183, 3.517, 6.638], [2.899, 1.967, 0.901], [4.92, 8.722, 3.587], [6.385, 8.108, 7.232], [9.912, 4.973, 2.458], [0.135, 0.537, 6.935], [0.518, 3.079, 8.503], [7.843, 10.123, 6.159], [4.328, 9.495, 7.927], [7.519, 7.417, 4.846], [0.275, 2.839, 0.775], [8.714, 7.582, 2.132], [9.418, 2.909, 6.557], [8.69, 10.18, 0.972], [2.741, 5.602, 4.496], [8.478, 6.729, 7.304], [1.94, 8.434, 6.967], [1.879, 0.312, 9.22], [9.94, 1.927, 2.93], [10.003, 6.565, 4.485], [7.118, 2.565, 8.173], [0.147, 9.619, 4.008], [1.959, 4.405, 10.422], [4.591, 0.332, 9.898], [4.14, 2.741, 4.536], [4.635, 7.228, 5.773], [7.227, 2.179, 4.96], [7.921, 4.869, 5.214], [7.164, 10.413, 8.541], [1.939, 6.878, 9.135], [1.215, 6.128, 1.477], [7.617, 3.987, 2.862], [0.032, 4.076, 4.871], [7.403, 1.614, 1.506], [5.81, 5.754, 3.842], [9.961, 8.864, 9.028], [4.965, 1.805, 7.271], [3.168, 2.658, 8.868], [1.984, 3.838, 2.586], [10.028, 1.196, 9.728], [5.112, 0.661, 2.679], [2.615, 0.195, 2.851], [3.742, 5.33, 7.781], [5.157, 3.72, 10.393], [7.586, 8.009, 9.724], [2.097, 7.745, 3.293], [7.233, 5.496, 0.558], [1.478, 1.555, 4.56], [5.455, 4.318, 6.121], [10.093, 8.719, 6.446], [3.005, 9.145, 0.986], [0.57, 8.433, 0.692]], "Zr": [[5.163, 3.609, 8.319], [6.5, 6.147, 6.274], [0.653, 2.445, 6.156], [1.27, 9.397, 2.321], [3.51, 4.077, 1.218], [9.4, 1.413, 0.973], [3.624, 7.567, 7.726], [10.679, 4.889, 0.654], [6.165, 8.992, 5.152], [2.627, 7.301, 0.272], [6.838, 1.095, 6.625], [6.917, 10.485, 2.144], [5.749, 9.306, 9.489], [7.853, 5.974, 9.463], [6.8, 3.597, 0.95], [9.346, 8.33, 0.34], [1.908, 4.723, 8.339], [9.086, 2.726, 8.658], [6.005, 3.66, 4.187], [8.181, 6.032, 3.28], [0.932, 5.715, 3.555], [3.767, 0.851, 4.483], [9.626, 5.148, 6.38]]}}, "structure_relaxed_by_dft": {"cubic_cell_side_angstrom": 10.739, "positions_angstrom": {"Hf": [[4.035, 6.918, 3.618], [8.317, 8.811, 7.648], [1.216, 1.934, 2.586], [3.994, 0.125, 1.095], [3.555, 0.607, 8.079], [0.947, 9.821, 5.833], [1.527, 2.103, 10.032]], "Mg": [[9.184, 8.594, 4.505], [0.1, 10.516, 8.77], [0.404, 7.579, 7.915], [3.52, 4.298, 5.624], [8.933, 3.043, 4.192]], "O": [[4.327, 7.648, 9.683], [2.769, 0.158, 6.195], [9.102, 4.683, 8.404], [3.812, 6.126, 1.578], [6.339, 5.339, 8.255], [9.727, 6.342, 10.335], [5.406, 0.097, 5.478], [5.726, 9.582, 0.791], [0.584, 0.4, 1.303], [0.597, 5.77, 7.173], [7.559, 9.662, 3.734], [8.684, 3.297, 10.671], [5.13, 3.548, 2.24], [2.187, 3.501, 6.64], [2.899, 1.96, 0.909], [4.818, 8.754, 3.638], [6.365, 8.102, 7.242], [9.886, 4.956, 2.453], [0.134, 0.525, 6.932], [0.512, 3.081, 8.497], [7.843, 10.091, 6.138], [4.323, 9.485, 7.902], [7.496, 7.402, 4.843], [0.301, 2.824, 0.789], [8.706, 7.585, 2.134], [9.392, 2.887, 6.544], [8.696, 10.164, 0.988], [2.742, 5.6, 4.493], [8.461, 6.729, 7.292], [1.951, 8.415, 6.93], [1.884, 0.307, 9.207], [9.931, 1.922, 2.931], [9.973, 6.552, 4.477], [7.106, 2.569, 8.178], [0.14, 9.604, 3.993], [1.955, 4.387, 10.403], [4.586, 0.325, 9.88], [4.137, 2.717, 4.517], [4.645, 7.205, 5.766], [7.213, 2.166, 4.944], [7.891, 4.847, 5.205], [7.16, 10.414, 8.517], [1.937, 6.87, 9.112], [1.201, 6.093, 1.456], [7.613, 3.972, 2.859], [0.033, 4.064, 4.869], [7.389, 1.62, 1.452], [5.797, 5.755, 3.808], [9.955, 8.849, 9.008], [4.962, 1.805, 7.264], [3.168, 2.653, 8.863], [1.999, 3.832, 2.598], [10.009, 1.197, 9.715], [5.117, 0.671, 2.675], [2.618, 0.188, 2.839], [3.74, 5.321, 7.784], [5.155, 3.723, 10.381], [7.581, 8.011, 9.708], [2.069, 7.706, 3.261], [7.238, 5.509, 0.575], [1.47, 1.534, 4.557], [5.429, 4.307, 6.103], [10.082, 8.697, 6.43], [2.992, 9.134, 0.982], [0.574, 8.411, 0.686]], "Zr": [[5.137, 3.607, 8.305], [6.487, 6.131, 6.272], [0.651, 2.432, 6.152], [1.263, 9.393, 2.31], [3.512, 4.075, 1.208], [9.402, 1.415, 0.977], [3.626, 7.552, 7.717], [10.617, 4.852, 0.642], [6.136, 8.967, 5.162], [2.599, 7.289, 0.28], [6.843, 1.087, 6.63], [6.913, 10.475, 2.132], [5.741, 9.292, 9.469], [7.835, 5.97, 9.445], [6.797, 3.597, 0.955], [9.328, 8.317, 0.333], [1.899, 4.721, 8.329], [9.073, 2.733, 8.646], [6.001, 3.652, 4.184], [8.151, 6.027, 3.266], [0.929, 5.711, 3.532], [3.78, 0.823, 4.47], [9.609, 5.148, 6.352]]}}, "run_times": ["melt and quench on the learned potential PET-MAD-S 1.6 (with VASP's single points, to correct its pressure), 6 runs (99 to 102 atoms): 5,259 to 8,126 s each on 4 vCPUs (AMD EPYC).", "r²SCAN+rVV10 relaxation in VASP, 6 runs (99 to 102 atoms): 288 to 765 s each on 16 vCPUs (AMD EPYC, Intel Xeon).", "r²SCAN response to a field in VASP, 4 runs (99 to 102 atoms): 1,018 to 1,436 s each on 16 vCPUs (AMD EPYC, Intel Xeon).", "r²SCAN+rVV10 force constants in VASP, 4 runs (99 to 102 atoms): 450 to 854 s each on 16 vCPUs (AMD EPYC, Intel Xeon).", "r²SCAN+rVV10 elastic constants in VASP, 6 runs (99 to 102 atoms): 605 to 1,125 s each on 16 vCPUs (AMD EPYC, Intel Xeon).", "HSE06 levels in VASP, 4 runs (99 to 102 atoms): 160 to 357 s each on 16 vCPUs (Intel Xeon).", "r²SCAN optical spectrum in VASP, 4 runs (99 to 102 atoms): 470 to 634 s each on 16 vCPUs (AMD EPYC, Intel Xeon)."]}